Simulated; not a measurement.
{"formula": "Sc2CrVO6", "space_group": "R3", "property": "piezoelectric response", "method": {"name": "PBEsol+U (U = 2.8 eV on Cr and 2.4 eV on V), from the Berry phases and stresses of strained cells, the Born charges and the vibrations at Γ, at 0 K, in its magnetic order", "program": "dft", "known_error": "In our tests of r²SCAN on three crystals like wurtzite, d₃₃ was 2 to 20% from the measured one, and a soft crystal's coefficients, or those whose electrons' and atoms' parts largely cancel, can be much further off; none of those tests was in PBEsol+U."}, "notes": ["The coefficients are the independent ones of one domain, in Voigt's notation, with x along a and y in the plane of a and b. e is for a held strain, and d for a free crystal.", "The remaining notes are on the crystal's structure and ground state.", "In our tests on oxides, the gap in r²SCAN with a U missed measured ones by 0.5 eV on average, and was about as often too wide as too narrow.", "r²SCAN+U can choose the wrong magnetic order, or give one to a crystal that really has none."], "structure": {"cell": {"a": 5.179, "c": 13.836}, "sites": [["Sc", "3a", 0, 0, 0], ["Sc", "3a", 0, 0, 0.4997], ["Cr", "3a", 0, 0, 0.7069], ["V", "3a", 0, 0, 0.2096], ["O", "9b", 0.0454, 0.6911, 0.7779], ["O", "9b", 0.0473, 0.3572, 0.2791]], "relaxed_in": "r²SCAN+U (U = 1 eV on Cr and 1 eV on V)", "starting_structure": "a calculated one from the Alexandria database"}, "values": {"largest_longitudinal_e_C_per_m2": 1.05, "largest_longitudinal_d_pC_per_N": 8.2, "largest_shear_d_pC_per_N": 17.0, "size_of_hydrostatic_d_pC_per_N": 2.7, "largest_longitudinal_g_mV_m_per_N": 47.8, "largest_thickness_coupling_k2_percent": 2.8, "largest_shear_thickness_coupling_k2_percent": 9.7, "largest_clamped_film_e31f_C_per_m2": 1.59, "largest_harvesting_figure_GPa": 16.3, "e_C_per_m2": {"e11": -0.15, "e14": -0.25, "e15": -0.95, "e22": -0.52, "e31": 0.05, "e33": 1.05}, "d_pC_per_N": {"d11": -1.7, "d14": -4.7, "d15": -15.2, "d22": -3.4, "d31": -1.4, "d33": 5.5}, "elastic_constants_GPa": {"C11": 329, "C12": 174, "C13": 137, "C33": 263, "C44": 63.6, "C14": -1.9, "C15": -7.2}}, "ground_state": {"method": "r²SCAN+U", "program": "dft", "energy_above_hull_meV_per_atom": 36, "magnetic_order": "antiferromagnetic"}, "notes_on_the_results": {"notes": ["Perturbation theory here doesn't take r²SCAN+U with spin, so the crystal was relaxed again in PBEsol+U, with a U of 2.8 eV on Cr and 2.4 eV on V. These results are for that crystal, and the structure that is given is the one from which it began. The new cell is 1.1% smaller, and its gap on the k-mesh is 1.64 eV. Part of any difference from a crystal whose values are in another functional is then the functional's.", "The longitudinal e is largest in size along c, at +1.05 C/m². Of that, −0.03 comes from the electrons with the atoms held, and +1.08 from the atoms' shifts, to which the vibration at 268 cm⁻¹ (64% Sc, 15% O and 13% Cr, by kinetic energy) gives +1.26.", "A plate's most nearly longitudinal thickness vibration has a coupling k² of up to 2.8%, with the plate's normal along c. Along it, the static permittivity with the cell held is 16.2, and the stiffness against stretching is 263 GPa. A shear thickness vibration's k² is up to 9.7%, with the normal along (x, y, z) = (0.18, 0.98, −0.03).", "In a film that its substrate holds in the plane, the transverse coefficient e₃₁,f, which is the charge on its faces for a stretch in the plane, is up to 1.59 C/m² in size, with the film's normal along (x, y, z) = (−0.32, 0.79, 0.52). The harvesting figure e₃₁,f²/ε is up to 16.3 GPa, with the normal along (x, y, z) = (−0.33, 0.78, 0.53), where the film's relative permittivity is 17.5.", "In size, the largest longitudinal d is 8.2 pC/N, along (x, y, z) = (−0.14, 0.89, 0.43). The largest voltage coefficient g of a plate with electrodes on its faces, which is d over the free crystal's permittivity, both along its normal, is 47.8 mV m/N, along (x, y, z) = (−0.14, 0.88, 0.45). The largest shear coefficient of any cut is 17.0 pC/N in size, with the field along (x, y, z) = (0.35, 0.94, 0.00), and the shear in a plane that contains the field. The hydrostatic coefficient, which is the polarisation that an equal pressure on all sides gives, is 2.7 pC/N in size. For a field along the polar axis, in whichever sense gives the larger result, the least of the three principal strain coefficients is −1.4 pC/N."]}, "run_times": {"this_property": ["PBEsol+U single point, 4 runs (20 atoms, spin-polarised): from 7 s (32 k-points, light settings) to 25 s (49 k-points) on 4 vCPUs (Intel Xeon), summing to 55 s.", "PBEsol+U single point (20 atoms, 196 k-points, spin-polarised): 26 s on 16 vCPUs (Intel Xeon).", "PBEsol+U search for the lowest filling of the orbitals, 2 runs (20 atoms, 16 k-points, spin-polarised, light settings): 5 to 54 s each on 4 vCPUs (Intel Xeon).", "PBEsol+U relaxation (20 atoms, 49 k-points, spin-polarised, 7 steps): 25 s on 16 vCPUs (Intel Xeon).", "PBEsol+U single point with band energies, 2 runs (20 atoms, 196 k-points, spin-polarised): 17 s (bands at 31 k-points) and 20 s (bands at 47 k-points) on 16 vCPUs (Intel Xeon).", "PBEsol+U DFPT Γ-point phonons, permittivity and Born charges with their ground state (20 atoms, 81 k-points, 200-point k-mesh for the field's response in a reduced basis, spin-polarised): 48 min on 16 vCPUs (AMD EPYC).", "PBEsol+U single point with Berry-phase polarisation, 5 runs (20 atoms, 7×7×7 k-mesh, spin-polarised): 2.3 to 6.0 min each on 16 vCPUs (AMD EPYC), summing to 24 min.", "Together these used 20 vCPU-hours."]}}